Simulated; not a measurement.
{"formula": "MgHg2S3", "space_group": "Imm2", "property": "a calculation that gave no result", "of": {"calculation": "a switching path"}, "method": {"name": "a switching path, for the crystal as relaxed in r²SCAN+rVV10", "program": "The DFT code for the ground state"}, "notes": ["The remaining notes are on the crystal's structure and ground state.", "Without spin–orbit coupling, a narrow gap in r²SCAN+rVV10 of a compound of Sb, Te, Hg or Tl can be too wide as well as too narrow."], "structure": {"cell": {"a": 4.125, "b": 12.313, "c": 5.781}, "sites": [["Mg", "2a", 0, 0, 0], ["Hg", "4d", 0, 0.3348, 0.0057], ["S", "2b", 0, 0.5, 0.2739], ["S", "4d", 0, 0.161, 0.2455]], "relaxed_in": "r²SCAN+rVV10", "starting_structure": "a calculated one from the Alexandria database"}, "ground_state": {"method": "r²SCAN+rVV10", "program": "dft", "energy_above_hull_meV_per_atom": 54, "magnetic_order": "none"}, "notes_on_the_results": {"notes": ["The polarisation would be the change from a reference, a non-polar structure halfway to the reversed crystal, and each one that DFT was given couldn't be relaxed, or changed too far as it relaxed. The search found only far references, which take a large shear, or a shift of over 1.2 Å for some atom or 0.56 Å as a root mean square. A real crystal may well not switch by so long a route. Of four far references that were found, DFT was given only the nearest two."]}, "run_times": {"this_calculation": ["The learned potential PET-OMat, screening of polarisation-switching paths (6 atoms, 4 paths): 19 s on 4 vCPUs (AMD EPYC).", "r²SCAN+rVV10 relaxation, 2 runs (6 atoms, 135 k-points): 20 s (13 steps) and 21 s (15 steps) on 4 vCPUs (AMD EPYC).", "r²SCAN+rVV10 relaxation, 4 runs (6 atoms): from 8 s (320 k-points, 6 steps) to 11 s (800 k-points, 5 steps) on 16 vCPUs (AMD EPYC), summing to 37 s.", "Together these used 14 vCPU-minutes."]}}